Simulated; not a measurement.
{"formula": "Zn2NiMn3O8", "space_group": "C2/m", "property": "effective masses", "method": {"name": "r²SCAN+U without spin–orbit coupling or phonons, as the bare bands' conductivity masses, averaged over each edge's carriers at 300 K", "program": "The DFT code and BoltzTraP2 26.3.1", "known_error": "We have no test on magnets, whose masses depend strongly on the functional and the U."}, "notes": ["A carrier's mass is the harmonic mean over directions.", "The distance to the next band is the least at one k-point, among the states within 0.1 eV of the edge.", "A density-of-states mass is that of one band with both spins which would hold as many carriers.", "The moments are held in their order, which a real crystal may have lost at 300 K. Another order, even of nearly the same energy, can halve or double a heavy mass.", "These masses can depend strongly on the U, and with the same U two codes differed by a quarter in one of our tests. Real carriers in such a crystal may hop as small polarons, which are left out.", "Coordinates of k are in the reciprocal axes of the conventional cell.", "The remaining notes are on the crystal's structure and ground state.", "In our tests on oxides, the gap in r²SCAN with a U missed measured ones by 0.5 eV on average, and was about as often too wide as too narrow.", "r²SCAN+U can choose the wrong magnetic order, or give one to a crystal that really has none."], "caution": "Some of these results are doubtful; see the notes after them.", "values": {"electron_mass_mₑ": 0.94, "electron_masses_by_direction_mₑ": {"along b": 0.89, "at 5° from c": 0.92, "at 5° from the normal to the bc plane": 1.0}, "electron_density_of_states_mass_mₑ": 0.97, "effective_density_of_conduction_states_at_300_K_per_cm3": 2.4e+19, "conduction_bottom_at": "zone-boundary point k = (0.5, 0.5, −0.5)", "distance_to_the_next_conduction_band_of_its_spin_eV": 0.62, "distance_to_the_conduction_bottom_of_the_other_spin_eV": 1.24, "hole_mass_mₑ": 2.0, "hole_masses_by_direction_mₑ": {"along b": 1.5, "at 15° from the normal to the bc plane": 1.8, "at 15° from c": 3.4}, "hole_density_of_states_mass_mₑ": 1.3, "effective_density_of_valence_states_at_300_K_per_cm3": 3.5e+19, "valence_top_at": "Γ", "distance_to_the_next_valence_band_of_its_spin_eV": 0.07, "distance_to_the_valence_top_of_the_other_spin_eV": 1.11}, "structure": {"cell": {"a": 10.063, "b": 5.954, "c": 5.962, "beta": 124.95}, "sites": [["Zn", "4i", 0.3748, 0, 0.6017], ["Ni", "2a", 0, 0, 0], ["Mn", "2c", 0, 0, 0.5], ["Mn", "4e", 0.25, 0.25, 0], ["O", "4i", 0.2305, 0, 0.7182], ["O", "4i", 0.2453, 0, 0.1994], ["O", "8j", 0.0128, 0.2247, 0.7458]], "relaxed_in": "r²SCAN+U (U = 2.4 eV on Ni and 1.7 eV on Mn)", "starting_structure": "a guess, made by putting other elements into another crystal's structure, and relaxing or resizing it with learned potentials"}, "ground_state": {"method": "r²SCAN+U", "program": "dft", "energy_above_hull_meV_per_atom": 15, "magnetic_order": "ferrimagnetic"}, "notes_on_the_results": {"notes": ["The gap of these bands, 0.21 eV, is well under HSE06's, 1.40, but HSE06 can overstate the gaps of such compounds, so either may be the nearer.", "The real crystal may be a metal, without these band edges."]}, "run_times": {"this_property": ["r²SCAN+U single point with band energies, 5 runs (14 atoms, 294 k-points, spin-polarised): from 21 s (bands at 100 k-points) to 37 s (bands at 320 k-points) on 16 vCPUs (AMD EPYC), summing to 2.4 min.", "BoltzTraP2, band interpolation and Boltzmann transport (14 atoms, 3 bands, 609 irreducible k-points): 9 s on 4 vCPUs (AMD EPYC).", "Together these used 40 vCPU-minutes."]}}